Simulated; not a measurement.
{"formula": "Sc3HfZr2N6", "space_group": "C2/m", "property": "relaxed structure and formation energy", "method": {"name": "r²SCAN", "program": "dft", "known_error": "On compounds other than oxides and halides in our tests, it missed measured formation enthalpies by 0.06 eV per atom and volumes by 1.6% on average. Its competing phases and elements may have used any of our builds. Put on one zero, their energies agreed within 0.13 meV per atom in nine of ten, but about one magnetic run in fifty ended in another state."}, "notes": ["A learned potential took the relaxation's first steps, and DFT finished it. No distortion of lower symmetry was looked for, except any that an order of spins or orbitals brings, so the crystal may be unstable against one.", "The values with spin–orbit coupling rest on a further run, with no atom moved. All the others leave it out.", "The hull is built from a list of measured and predicted phases of these elements, in the same method. Most of those were relaxed by a learned potential and then loosely by DFT, which in a few left the potential's cell as it was.", "In our tests the cohesive energies of 22 transition metals missed by 0.4 eV per atom on average, and a compound carries its elements' errors in proportion.", "The states at the Fermi level are averaged over about 0.1 eV.", "A label such as Sc1 counts that element's sites, in the structure's order.", "The formation energy is relative to hcp Sc (ferromagnetic in r²SCAN, unlike the real metal; the moments lower that metal by about 40 meV per Sc atom), hcp Hf, ω-Zr (lower in r²SCAN than its usual form) and N₂ molecules.", "Our list of phases has no other structure of this formula, so none was compared."], "structure": {"cell": {"a": 5.551, "b": 9.612, "c": 5.549, "beta": 109.51}, "sites": [["Sc", "2a", 0, 0, 0], ["Sc", "4g", 0, 0.3333, 0], ["Hf", "2d", 0, 0.5, 0.5], ["Zr", "4h", 0, 0.1664, 0.5], ["N", "4i", 0.2535, 0, 0.7482], ["N", "8j", 0.2475, 0.3354, 0.7486]], "relaxed_in": "r²SCAN", "before_relaxation": {"source": "a calculated one from the Alexandria database", "space_group": "C2/m", "cell": {"a": 5.585, "b": 9.649, "c": 5.579, "beta": 109.54}, "sites": [["Sc", "2a", 0, 0, 0], ["Sc", "4g", 0, 0.3334, 0], ["Hf", "2d", 0, 0.5, 0.5], ["Zr", "4h", 0, 0.1662, 0.5], ["N", "4i", 0.2555, 0, 0.7488], ["N", "8j", 0.2469, 0.3361, 0.7496]]}}, "values": {"formation_energy_eV_per_atom": -2.101, "energy_above_hull_meV_per_atom": 9, "cohesive_energy_eV_per_atom": 6.98, "band_gap_eV": 0.0, "states_at_fermi_level_per_eV_per_atom": 0.24, "unenhanced_sommerfeld_coefficient_mJ_per_K2_per_mol_of_atoms": 0.56, "density_g_per_cm3": 6.9, "volume_Å3_per_atom": 11.63, "magnetic_order": "none", "formation_energy_with_spin_orbit_eV_per_atom": -2.1, "band_gap_with_spin_orbit_eV": 0.0, "states_at_fermi_level_with_spin_orbit_per_eV_per_atom": 0.24, "dimensions_of_bonding": 3, "is_polar": false, "nearest_neighbours_Å": {"Hf–N": 2.24, "Sc–N": 2.26, "Zr–N": 2.27}, "neighbours": {"Sc1": "6 N (4 at 2.26 and 2 at 2.29 Å), 4 Zr at 3.20 Å, 2 Hf at 3.20 Å and 6 Sc at 3.20 Å [ScN₆ octahedron]", "Sc2": "6 N (4 at 2.26 and 2 at 2.29 Å), 4 Zr at 3.20 Å, 2 Hf at 3.20 Å and 6 Sc at 3.20 Å [ScN₆ octahedron]", "Hf": "6 N at 2.24 Å, 6 Sc at 3.20 Å and 6 Zr (4 at 3.20 and 2 at 3.21 Å) [HfN₆ octahedron]", "Zr": "6 N at 2.27 Å, 3 Zr (1 at 3.20 and 2 at 3.21 Å), 6 Sc at 3.20 Å and 3 Hf (2 at 3.20 and 1 at 3.21 Å) [ZrN₆ octahedron]", "N1": "1 Hf at 2.24 Å, 3 Sc (2 at 2.26 and 1 at 2.29 Å) and 2 Zr at 2.27 Å", "N2": "1 Hf at 2.24 Å, 3 Sc (2 at 2.26 and 1 at 2.29 Å) and 2 Zr at 2.27 Å"}, "lowest_mixture_of_other_formulas": [{"formula": "ScZrN2", "space_group": "P4/mmm", "share_of_atoms": 0.583, "formation_energy_eV_per_atom": -2.106, "structure_is_from": "OQMD"}, {"formula": "Sc5Hf3N8", "space_group": "R-3m", "share_of_atoms": 0.333, "formation_energy_eV_per_atom": -2.153, "structure_is_from": "Alexandria"}, {"formula": "HfZrN2", "space_group": "P6_3/mmc", "share_of_atoms": 0.083, "formation_energy_eV_per_atom": -1.97, "structure_is_from": "Alexandria"}], "energy_above_that_mixture_meV_per_atom": 9}, "notes_on_the_results": {"notes": ["Through its 6 N, each Sc shares edges with 6 Sc, 2 Hf and 4 Zr, and corners with 2 Hf and 4 Zr. Through its 6 N, Hf shares edges with 6 Sc and 6 Zr, and corners with 6 Sc. Through its 6 N, Zr shares edges with 6 Sc, 3 Hf and 3 Zr, and corners with 6 Sc.", "No lower state came from starting with parallel or opposed spins."]}, "run_times": {"relaxation_and_ground_state": ["The learned potential PET-MAD, first guess at the structure, which DFT may not use (12 atoms): 17 s on 4 vCPUs (AMD EPYC).", "r²SCAN single point, 4 runs (12 atoms): from 15 s (4×4×4 k-mesh, spin-polarised) to 16 s (294 k-points, light settings) on 4 vCPUs (AMD EPYC), summing to 61 s.", "r²SCAN single point, 9 runs: from 9 s (12 atoms, 252 k-points, spin-polarised, light settings) to 22 s (24 atoms, 147 k-points, spin-polarised, light settings) on 16 vCPUs (AMD EPYC), summing to 2.2 min.", "r²SCAN relaxation, 2 runs (12 atoms): 16 s (256 k-points, 4 steps) and 19 s (600 k-points, 3 steps) on 16 vCPUs (AMD EPYC).", "r²SCAN single point with band energies (12 atoms, 288 k-points, bands at 452 k-points): 18 s on 16 vCPUs (AMD EPYC).", "r²SCAN single point with density of states (12 atoms, 135 k-points, 1,080-point k-mesh for the density of states): 12 s on 16 vCPUs (AMD EPYC).", "r²SCAN+SOC single point with density of states (12 atoms, 135 k-points, 1,080-point k-mesh for the density of states): 40 s on 16 vCPUs (AMD EPYC).", "Together these used 69 vCPU-minutes."]}}